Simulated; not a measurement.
{"formula": "BaAu4Ga", "space_group": "C2/m", "property": "electric field gradients and quadrupole couplings", "method": {"name": "r²SCAN", "program": "dft", "known_error": "These runs use's own PAW data, which differ from the ground state's."}, "notes": ["The gradients are for atoms at rest. Vzz is the tensor's principal value of largest size. A coupling is the size of eQVzz/h, for the isotope's tabulated quadrupole moment Q (Stone, IAEA, INDC(NDS)-0833, 2021). A site's number counts its element's sites in the structure's order.", "Spin–orbit coupling is left out, which can move the gradients at and beside Au. In our tests it moved some heavy elements' by next to nothing, and Bi's in Bi₂Se₃ by over half."], "caution": "Some of these results are doubtful; see the notes after them.", "structure": {"cell": {"a": 10.578, "b": 7.329, "c": 7.382, "beta": 109.63}, "sites": [["Ba", "4i", 0.1732, 0, 0.7835], ["Au", "4g", 0, 0.2935, 0], ["Au", "4i", 0.1678, 0, 0.227], ["Au", "8j", 0.1126, 0.2959, 0.4264], ["Ga", "4i", 0.41, 0, 0.2486]], "relaxed_in": "r²SCAN", "starting_structure": "a calculated one from the Alexandria database"}, "values": {"sites": {"Ba": {"Vzz_1e21_V_per_m2": -4.34, "asymmetry": 0.29, "isotope": "137Ba", "quadrupole_coupling_size_MHz": 24.7, "highest_NQR_line_MHz": 12.5}, "Au1": {"Vzz_1e21_V_per_m2": 17.5, "asymmetry": 0.27, "Vzz_axis": "at 52° to its shortest bond (to Ga)", "isotope": "197Au", "quadrupole_coupling_size_MHz": 231, "highest_NQR_line_MHz": 117}, "Au2": {"Vzz_1e21_V_per_m2": 12.2, "asymmetry": 0.56, "Vzz_axis": "at 87° to its shortest bond (to Ga)", "isotope": "197Au", "quadrupole_coupling_size_MHz": 161, "highest_NQR_line_MHz": 84.8}, "Au3": {"Vzz_1e21_V_per_m2": 20.7, "asymmetry": 0.49, "Vzz_axis": "at 64° to its shortest bond (to Ga)", "isotope": "197Au", "quadrupole_coupling_size_MHz": 274, "highest_NQR_line_MHz": 143}, "Ga": {"Vzz_1e21_V_per_m2": -5.89, "asymmetry": 0.25, "isotope": "69Ga", "quadrupole_coupling_size_MHz": 24.3, "highest_NQR_line_MHz": 12.3}}}, "ground_state": {"method": "r²SCAN", "program": "dft", "energy_above_hull_meV_per_atom": 60, "magnetic_order": "none"}, "notes_on_the_results": {"notes": ["By Löwdin's projections in the DFT code, Au1's d orbitals hold 9.71 electrons, and dxy + dx²−y² − (dxz + dyz)/2 − dz² is 0.00, with z along the axis of Vzz; Au2's d orbitals hold 9.70 electrons, and dxy + dx²−y² − (dxz + dyz)/2 − dz² is −0.02, with z along the axis of Vzz; Au3's d orbitals hold 9.69 electrons, and dxy + dx²−y² − (dxz + dyz)/2 − dz² is −0.03, with z along the axis of Vzz. These counts move charge from anions to cations, so they compare only between sites with like neighbours, and to about 0.03 electron. A positive imbalance makes Vzz more positive, but uneven p orbitals, which aren't counted, often outweigh it.", "The gradient at Au1, Au2 and Au3 is less sure than the known error says. Those of linear gold(I) were 11 to 38% too small, and those of square-planar gold(III) up to 1.9 mm/s off, most of all where the measured one is near zero.", "At Ba and Ga, a coarser mesh of k-points may change the gradient by up to a quarter, or by 0.04 × 10²¹ V/m² where it is small."]}, "run_times": {"this_property": ["r²SCAN single point with electric field gradients (12 atoms, 702 k-points): 70 s on 16 vCPUs (Intel Xeon).", "r²SCAN single point with electric field gradients on a coarser k-mesh as a check (12 atoms, 384 k-points): 43 s on 4 vCPUs (AMD EPYC).", "r²SCAN single point (12 atoms, 384 k-points): 22 s on 16 vCPUs (AMD EPYC).", "Together these used 27 vCPU-minutes."]}}